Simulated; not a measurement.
{"formula": "MgCdS2", "space_group": "C2/m", "property": "spin–orbit splittings at the band edges", "method": {"name": "r²SCAN with spin–orbit coupling", "program": "dft", "known_error": "In our tests on 11 semiconductors with no atom heavier than tellurium, r²SCAN's split-off energies were typically 5% under the measured ones (in Carrier and Wei, arXiv:cond-mat/0403409), while its gaps are usually too narrow, and its spin splittings have had only one test against measurement (Sakano et al., arXiv:1205.3005)."}, "notes": ["The bands, and so the gap, were made self-consistent with spin–orbit coupling, with no atom moved.", "The crystal has an inversion, which with time reversal keeps every level twofold, so no band's spins are split.", "Coordinates of k are in the reciprocal axes of the conventional cell.", "The remaining notes are on the crystal's structure and ground state.", "The gap in r²SCAN is typically 20 to 30% too narrow, by our tests."], "caution": "The crystal's structure or ground state is in some doubt; see the notes after the results.", "values": {"r²SCAN_gap_without_the_coupling_eV": 2.51, "r²SCAN_gap_with_the_coupling_eV": 2.51, "valence_top_at": "near k = (0, 0.13, 0.5)", "conduction_bottom_at": "Γ", "valence_spin_splitting_meV": 0, "valence_spin_splitting_coefficient_α_eV_Å": 0, "conduction_spin_splitting_meV": 0, "conduction_spin_splitting_coefficient_α_eV_Å": 0}, "structure": {"cell": {"a": 13.36, "b": 4.352, "c": 7.514, "beta": 123.77}, "sites": [["Mg", "4i", 0.1261, 0, 0.4573], ["Cd", "4i", 0.3753, 0, 0.0395], ["S", "4i", 0.1158, 0, 0.779], ["S", "4i", 0.3664, 0, 0.6948]], "relaxed_in": "r²SCAN", "starting_structure": "a calculated one from the Alexandria database"}, "ground_state": {"method": "r²SCAN", "program": "dft", "energy_above_hull_meV_per_atom": 74, "magnetic_order": "none"}, "notes_on_the_results": {"notes": ["Without the coupling, neither edge is a threefold level that lies clear of the other bands, so no split-off energy is given.", "The remaining notes are on the crystal's structure and ground state.", "Another structure of this formula, one built by analogy in space group P-4m2, lies 56 meV per atom below the crystal."]}, "run_times": {"this_property": ["r²SCAN+SOC single point with band energies (8 atoms, 48 k-points, with a search for the band edges over many further k-points): 8 s on 16 vCPUs (AMD EPYC)."]}}